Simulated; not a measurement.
{"formula": "TaNb6Pd", "space_group": "I4/mmm", "property": "optical response and colour of a metal", "method": {"name": "r²SCAN", "program": "dft", "known_error": "In our tests on 21 metals, its reflectance near 633 nm missed the measured one by 4 percentage points in the median, but by 19 to 28 in copper, TiN and AuAl₂, and in an earlier test by 38 in VN."}, "notes": ["The spectrum is that of independent particles, without local fields or spin–orbit coupling. The free electrons' damping isn't calculated, but taken as 0.1 eV. The transitions between bands are smeared by 0.1 eV, and their lifetimes, which would smooth peaks and dips, are left out.", "A reflectance is a flat surface's at normal incidence, and the colour is that of its mirror reflection in daylight. They and ε are means over polarisations. The film is free-standing and has that mean ε, and the sunlight is AM1.5G. The sphere is far smaller than the wavelength, and a value for a range is a mean over photon energy.", "The lowest plasmon is taken as the first energy at which ε₁ rises through zero with an ε₂ under 2, or under 5 if that zero is sharp. The strongest peak of energy loss can lie far higher. Over 8 eV ε₁ often grazes zero, so the plasmon can be many eV wide, and another zero could have counted. Its energy hasn't been tested against measurement."], "values": {"unscreened_plasma_energy_of_free_electrons_eV": 4.76, "least_unscreened_plasma_energy_over_polarisations_eV": 3.85, "polarisation_of_plasmon_and_onset": "across c", "lowest_plasmon_eV": 12.14, "interband_onset_eV": null, "reflectance_percent": {"450 nm": 62, "550 nm": 68, "633 nm": 69, "650 nm": 70}, "permittivity_at_633_nm": {"ε1": -14, "ε2": 29}, "interband_ε2": {"0.5 eV": 138, "0.75 eV": 113, "1 eV": 77, "1.25 eV": 57, "1.5 eV": 42, "2 eV": 28, "3 eV": 13, "5 eV": 15}, "plasmonic_quality_−ε1/ε2_at_633_nm": 0.48, "colour_CIELAB": {"L*": 86, "a*": -2, "b*": 5, "C*": 6}, "sunlight_absorbed_by_an_opaque_piece_percent": 29, "daylight_through_a_10_nm_film_percent": 15, "width_of_hyperbolic_range_eV": 0.0, "absorption_of_a_small_sphere_in_water_um2_per_um3": {"400 to 700 nm": 13, "700 to 1350 nm": 2.6}, "mean_interband_ε2_from_800_to_2500_nm": 83}, "structure": {"cell": {"a": 4.64, "c": 13.084}, "sites": [["Ta", "2a", 0, 0, 0], ["Nb", "4e", 0, 0, 0.2449], ["Nb", "8g", 0, 0.5, 0.1259], ["Pd", "2b", 0, 0, 0.5]], "relaxed_in": "r²SCAN", "starting_structure": "a calculated one from the Alexandria database"}, "ground_state": {"method": "r²SCAN", "program": "dft", "energy_above_hull_meV_per_atom": 50, "magnetic_order": "none"}, "notes_on_the_results": {"notes": ["The free electrons' plasma energy is 4.76 eV (5.2 across c and 3.9 along c). The plasmon is given for light polarised across c, where the crystal conducts best. That polarisation's ε₁ first rises through zero at 3.81 eV, but with an ε₂ of 15 that is too damped to count as a plasmon. The lowest zero that is sharp, or has little loss, is the plasmon at 12.14 eV.", "Up to 8 eV, the mean ε₂ of the transitions between bands has a local peak of 19 at 4.5 eV. For light polarised across c, the ε₂ of the transitions between bands is already over 1 at 0.3 eV, the lowest energy that is looked at, so no onset is given. A clear window, in which it stays under 1 just above the plasmon, is looked for only where the plasmon lies under 5 eV.", "The absorption of a small sphere of it in water has no strong, clear peak between 0.5 and 5 eV, but rises to 33 μm² per μm³ by 5 eV. The sphere's plasmon needs ε₁ near −3.5 and a small ε₂.", "From 3.81 eV to 4.30 eV, ε₁ is negative for one polarisation and positive for another, and that is the widest of several such stretches. But to count as hyperbolic it has to be larger in size than ε₂ in both, and no such range is 0.05 eV wide. Within that stretch it comes nearest at 4.16 eV, where ε is 1.0 + 17i across c and −1.3 + 14i along c."]}, "run_times": {"this_property": ["r²SCAN single point with independent-particle optics (8 atoms, 512 k-points, 138 bands, k·p interpolation between the k-points): 1.9 min on 4 vCPUs (AMD EPYC)."]}}